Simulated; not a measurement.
{"formula": "Zn2Ge3O8", "space_group": "C2/m", "property": "Raman spectrum", "method": {"name": "harmonic modes at Γ, from force constants, Born charges and Raman tensors by perturbation theory in r²SCAN, with Placzek's formula for a powder's areas at 532 nm and 300 K, off resonance", "program": "The DFT code, with our own scripts for the modes, their symmetries and their areas", "known_error": "In our tests on 40 insulators, half of 110 measured Raman lines were met within 1.4%, and nine in ten within 7%; the line of largest area was the one that is measured strongest in 8 of 10 crystals (whose spectra we took from memory), and no efficiency was set against a measured one."}, "notes": ["Strongest means of largest area. Widths aren't calculated, and a narrow line may stand taller.", "Only a few kinds of bond are examined in naming a mode's motion, so it may also stretch others.", "The remaining notes are on the crystal's structure and ground state.", "The gap in r²SCAN is typically 20 to 30% too narrow, by our tests."], "caution": "Some of these results are doubtful; see the notes after them.", "structure": {"cell": {"a": 9.794, "b": 5.693, "c": 4.926, "beta": 101.47}, "sites": [["Zn", "4i", 0.2929, 0, 0.9027], ["Ge", "2a", 0, 0, 0], ["Ge", "4h", 0, 0.2578, 0.5], ["O", "4i", 0.0993, 0, 0.3664], ["O", "4i", 0.3944, 0, 0.6006], ["O", "8j", 0.1137, 0.2261, 0.8645]], "relaxed_in": "r²SCAN", "starting_structure": "a calculated one from the Alexandria database"}, "values": {"lines_allowed_by_symmetry": 18, "strongest_line_cm-1": 698, "strongest_line_percent_of_area": 39, "strongest_line_efficiency_1e-9_per_cm_per_sr": 74, "total_efficiency_1e-9_per_cm_per_sr": 190, "lines": [{"frequency_cm-1": 131, "symmetry": "Ag", "area_percent_of_strongest": 9, "kinetic_energy_and_motion": "Zn 98%"}, {"frequency_cm-1": 157, "symmetry": "Bg", "area_percent_of_strongest": "<1", "kinetic_energy_and_motion": "Ge 57%, Zn 38%"}, {"frequency_cm-1": 193, "symmetry": "Ag", "area_percent_of_strongest": 1, "kinetic_energy_and_motion": "Zn 91%"}, {"frequency_cm-1": 196, "symmetry": "Bg", "area_percent_of_strongest": 3, "kinetic_energy_and_motion": "Ge 52%, Zn 29%, O 19%"}, {"frequency_cm-1": 266, "symmetry": "Bg", "area_percent_of_strongest": 3, "kinetic_energy_and_motion": "Ge 63%, Zn 19%, O 18%"}, {"frequency_cm-1": 300, "symmetry": "Bg", "area_percent_of_strongest": 13, "kinetic_energy_and_motion": "O 72%; stretches Zn–O"}, {"frequency_cm-1": 301, "symmetry": "Ag", "area_percent_of_strongest": 8, "kinetic_energy_and_motion": "O 90%"}, {"frequency_cm-1": 393, "symmetry": "Ag", "area_percent_of_strongest": 1, "kinetic_energy_and_motion": "Ge 69%, O 28%"}, {"frequency_cm-1": 398, "symmetry": "Bg", "area_percent_of_strongest": 1, "kinetic_energy_and_motion": "O 94%; stretches Ge–O"}, {"frequency_cm-1": 446, "symmetry": "Ag", "area_percent_of_strongest": 8, "kinetic_energy_and_motion": "O 89%"}, {"frequency_cm-1": 447, "symmetry": "Bg", "area_percent_of_strongest": 4, "kinetic_energy_and_motion": "O 99%; stretches Ge–O"}, {"frequency_cm-1": 516, "symmetry": "Ag", "area_percent_of_strongest": 21, "kinetic_energy_and_motion": "O 100%"}, {"frequency_cm-1": 548, "symmetry": "Bg", "area_percent_of_strongest": 3, "kinetic_energy_and_motion": "O 95%; stretches Ge–O"}, {"frequency_cm-1": 561, "symmetry": "Ag", "area_percent_of_strongest": 22, "kinetic_energy_and_motion": "O 89%"}, {"frequency_cm-1": 640, "symmetry": "Ag", "area_percent_of_strongest": 1, "kinetic_energy_and_motion": "O 99%; stretches Ge–O"}, {"frequency_cm-1": 647, "symmetry": "Bg", "area_percent_of_strongest": "<1", "kinetic_energy_and_motion": "O 98%; stretches Ge–O"}, {"frequency_cm-1": 698, "symmetry": "Ag", "area_percent_of_strongest": 100, "kinetic_energy_and_motion": "O 99%; stretches Ge–O and Zn–O"}, {"frequency_cm-1": 770, "symmetry": "Ag", "area_percent_of_strongest": 58, "kinetic_energy_and_motion": "O 98%; stretches Ge–O and Zn–O"}], "optical_modes_by_where_symmetry_allows_them": {"Raman": "10Ag + 8Bg", "infrared": "7Au + 11Bu"}, "mean_electronic_permittivity": 3.73}, "ground_state": {"method": "r²SCAN", "program": "dft", "energy_above_hull_meV_per_atom": 34, "magnetic_order": "none"}, "notes_on_the_results": {"notes": ["In the vibration at 698 cm⁻¹, with the largest move of an atom taken as 0.1 Å, the first-order changes of length include −0.01 to +0.08 Å for Ge–O (1.85 to 1.95 Å long, and changing most at 1.91) and −0.09 to +0.02 Å for Zn–O (1.95 to 2.15 Å long, and changing most at 2.04).", "For the three strongest lines, the sites with at least 15% of the kinetic energy are: O3 (81%) and O1 (17%) in the Ag line at 698 cm⁻¹; O2 (93%) in the Ag line at 770 cm⁻¹; O3 (46%) and O1 (42%) in the Ag line at 561 cm⁻¹. An element's sites are numbered in the structure's order.", "With a least direct gap of only 2.94 eV in r²SCAN, the Raman strengths are rough, and in our test a gap of 1.2 eV gave ZnO the wrong strongest line. They grow fast as a gap narrows, so any error in the gap shows in them, and a laser of 2.33 eV that is near the real gap, or above it, gives other strengths, by resonance.", "A separate calculation of its harmonic spectrum, by frozen waves, found no imaginary mode at its own wavevectors.", "The remaining notes are on the crystal's structure and ground state.", "Another structure of this formula, one from the Materials Project in space group P4_332, lies 28 meV per atom below the crystal."]}, "run_times": {"this_property": ["r²SCAN DFPT Γ-point phonons, permittivity and Born charges with their ground state (13 atoms, 135 k-points, further k-points of its own for the field's response): 37 s on 16 vCPUs (AMD EPYC).", "r²SCAN DFPT Raman tensors and χ⁽²⁾ with their ground state (13 atoms, 80 k-points, 6×6×6 k-mesh for the density and further k-points of its own for the field's response): 2.4 min on 16 vCPUs (Intel Xeon).", "Together these used 47 vCPU-minutes."]}}